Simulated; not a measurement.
{"formula": "Zr3Fe8Si", "space_group": "R3m", "property": "relaxed structure and formation energy", "method": {"name": "r²SCAN", "program": "dft", "known_error": "On magnetic metals in our tests, it missed measured formation enthalpies by 0.08 eV per atom and volumes by 2% on average. Its competing phases and elements may have used any of our builds. Put on one zero, their energies agreed within 0.13 meV per atom in nine of ten, but about one magnetic run in fifty ended in another state."}, "notes": ["A learned potential took the relaxation's first steps, and DFT finished it. No distortion of lower symmetry was looked for, except any that an order of spins or orbitals brings, so the crystal may be unstable against one.", "The hull is built from a list of measured and predicted phases of these elements, in the same method. Most of those were relaxed by a learned potential and then loosely by DFT, which in a few left the potential's cell as it was.", "In our tests the cohesive energies of 22 transition metals missed by 0.4 eV per atom on average, and a compound carries its elements' errors in proportion.", "The states at the Fermi level are averaged over about 0.1 eV.", "A label such as Zr1 counts that element's sites, in the structure's order.", "The formation energy is relative to ω-Zr (lower in r²SCAN than its usual form), ferromagnetic bcc Fe and diamond Si.", "Our list of phases has no other structure of this formula, so none was compared.", "The relaxed crystal is itself among the listed phases, one from the Materials Project.", "r²SCAN puts the magnetic metals Cr, Fe and Co too low in energy beside many of their compounds, so one that has been made can seem unstable, most of all where that element is among its competing phases. In our tests, the formation energies of CoSb, Co₂P, Zr₂Co, HfCo₂, FeGe, FeSi and Cr₃Si lay about 0.1 to 0.2 eV per atom above measured ones, but those of Pt's alloys with Cr or Fe (CrPt₃, FePt, FePt₃ and Fe₃Pt) lay about as far below.", "r²SCAN can give a metal moments that are too large, or that the real one lacks, and can choose the wrong order."], "values": {"formation_energy_eV_per_atom": -0.162, "energy_above_hull_meV_per_atom": 122, "cohesive_energy_eV_per_atom": 5.08, "band_gap_eV": 0.0, "states_at_fermi_level_per_eV_per_atom": 0.4, "unenhanced_sommerfeld_coefficient_mJ_per_K2_per_mol_of_atoms": 0.94, "density_g_per_cm3": 7.29, "volume_Å3_per_atom": 14.21, "magnetic_order": "ferrimagnetic", "kind_of_order_is_decided_in_this_method": true, "net_moment_μB_per_formula_unit": 15.82, "dimensions_of_bonding": 3, "is_polar": true, "nearest_neighbours_Å": {"Fe–Fe": 2.44, "Fe–Si": 2.79, "Zr–Fe": 2.81}, "neighbours": {"Zr1": "12 Fe (3 at 2.81, 3 at 2.89 and 6 at 2.92 Å), 3 Si at 2.98 Å and 1 Zr at 3.10 Å", "Zr2": "12 Fe (3 at 2.90 and 9 at 2.91 Å) and 4 Zr (3 at 3.07 and 1 at 3.10 Å)", "Zr3": "12 Fe (6 at 2.84, 3 at 2.92 and 3 at 3.04 Å), 1 Si at 2.97 Å and 3 Zr at 3.07 Å", "Fe1": "6 Fe (3 at 2.44 and 3 at 2.45 Å), 3 Si at 2.88 Å and 3 Zr at 2.89 Å [icosahedron]", "Fe2": "6 Fe at 2.49 Å and 6 Zr (3 at 2.90 and 3 at 2.92 Å) [icosahedron]", "Fe3": "6 Fe at 2.44 to 2.49 Å, 4 Zr (1 at 2.81, 2 at 2.84 and 1 at 2.91 Å) and 2 Si at 2.93 Å [icosahedron]", "Fe4": "6 Fe at 2.45 to 2.49 Å, 1 Si at 2.79 Å and 5 Zr (2 at 2.91, 2 at 2.92 and 1 at 3.04 Å) [icosahedron]", "Si": "12 Fe (3 at 2.79, 3 at 2.88 and 6 at 2.93 Å) and 4 Zr (1 at 2.97 and 3 at 2.98 Å)"}, "lowest_mixture_of_other_formulas": [{"formula": "ZrFe5", "space_group": "F-43m", "share_of_atoms": 0.5, "formation_energy_eV_per_atom": -0.113, "structure_is_by_analogy": true}, {"formula": "Zr2Fe3Si", "space_group": "P6_3/mmc", "share_of_atoms": 0.5, "formation_energy_eV_per_atom": -0.456, "structure_is_from": "the Materials Project"}], "energy_above_that_mixture_meV_per_atom": 122}, "structure": {"cell": {"a": 4.945, "c": 24.149}, "sites": [["Zr", "3a", 0, 0, 0], ["Zr", "3a", 0, 0, 0.1282], ["Zr", "3a", 0, 0, 0.5086], ["Fe", "3a", 0, 0, 0.3152], ["Fe", "3a", 0, 0, 0.8156], ["Fe", "9b", 0.1672, 0.8328, 0.8999], ["Fe", "9b", 0.1675, 0.8325, 0.3977], ["Si", "3a", 0, 0, 0.6314]], "relaxed_in": "r²SCAN", "before_relaxation": {"source": "a calculated one from the Materials Project", "space_group": "R3m", "cell": {"a": 4.922, "c": 23.991}, "sites": [["Zr", "3a", 0, 0, 0], ["Zr", "3a", 0, 0, 0.1279], ["Zr", "3a", 0, 0, 0.5073], ["Fe", "3a", 0, 0, 0.3152], ["Fe", "3a", 0, 0, 0.8155], ["Fe", "9b", 0.1668, 0.8332, 0.9], ["Fe", "9b", 0.1676, 0.8324, 0.3977], ["Si", "3a", 0, 0, 0.6297]]}}, "run_times": {"relaxation_and_ground_state": ["The learned potential PET-OMat, first guess at the structure, which DFT may not use (12 atoms): 8 s on 4 vCPUs (AMD EPYC).", "r²SCAN single point, 2 runs (12 atoms, spin-polarised): 46 s (64 k-points) and 70 s (256 k-points, light settings) on 4 vCPUs (Intel Xeon).", "r²SCAN single point (12 atoms, 256 k-points, spin-polarised, light settings): 8.2 min on 16 vCPUs (Intel Xeon).", "r²SCAN relaxation, 4 runs (spin-polarised): from 37 s to 63 s (both of those: 12 atoms, 256 k-points, 6 steps) on 16 vCPUs (Intel Xeon), summing to 3.4 min.", "r²SCAN single point, 9 runs (12 atoms, 256 k-points, light settings): from 26 s to 65 s (spin-polarised) on 4 vCPUs (Intel Xeon), summing to 7.0 min.", "r²SCAN single point, 14 runs (spin-polarised): from 12 s (12 atoms, 500 k-points) to 86 s (24 atoms, 128 k-points, light settings) on 16 vCPUs, summing to 8.0 min.", "r²SCAN single point with band energies (12 atoms, 512 k-points, bands at 150 k-points, spin-polarised): 48 s on 16 vCPUs (Intel Xeon).", "Together these used 6.0 vCPU-hours."]}}